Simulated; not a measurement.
{"formula": "RbLiCdSe2", "space_group": "I-4m2", "property": "spin–orbit splittings at the band edges", "method": {"name": "r²SCAN with spin–orbit coupling", "program": "dft", "known_error": "In our tests on 11 semiconductors with no atom heavier than tellurium, r²SCAN's split-off energies were typically 5% under the measured ones (in Carrier and Wei, arXiv:cond-mat/0403409), while its gaps are usually too narrow, and its spin splittings have had only one test against measurement (Sakano et al., arXiv:1205.3005)."}, "notes": ["The bands, and so the gap, were made self-consistent with spin–orbit coupling, with no atom moved.", "The remaining notes are on the crystal's structure and ground state.", "The gap in r²SCAN+rVV10 is typically 20 to 30% too narrow, by our tests."], "values": {"r²SCAN_gap_without_the_coupling_eV": 2.09, "r²SCAN_gap_with_the_coupling_eV": 2.01, "valence_top_at": "Γ", "conduction_bottom_at": "Γ", "valence_split_off_energy_eV": 0.35, "valence_spin_splitting_meV": 0, "valence_spin_splitting_coefficient_α_eV_Å": "under 0.05", "conduction_spin_splitting_meV": 0, "conduction_spin_splitting_coefficient_α_eV_Å": 0.05}, "structure": {"cell": {"a": 4.308, "c": 14.207}, "sites": [["Rb", "2a", 0, 0, 0], ["Li", "2c", 0, 0.5, 0.25], ["Cd", "2d", 0, 0.5, 0.75], ["Se", "4e", 0, 0, 0.3591]], "relaxed_in": "r²SCAN+rVV10", "starting_structure": "a calculated one, made by putting other elements into a structure from the Materials Project or the Crystallography Open Database and relaxing it with the learned potential PET-OMat"}, "ground_state": {"method": "r²SCAN+rVV10", "program": "dft", "energy_above_hull_meV_per_atom": 0, "magnetic_order": "none"}, "notes_on_the_results": {"notes": ["Without the coupling, the valence edge at Γ has three levels within 174 meV. With it, the second pair of levels there lies 132 meV lower than the first, and the third 444 meV lower. That fits one threefold level which the crystal field has split, with a split-off energy of 355 meV, though the levels' orbitals weren't examined.", "Without the coupling, the conduction edge isn't a threefold level that lies clear of the other bands, so it gets no split-off energy.", "Spins at the valence edge: the band's two branches lie within 1 meV of each other. Near Γ they have no splitting that is linear in k, or one with a coefficient under 0.05 eV Å. The fit gives about 0.006, which is too small to be resolved here.", "Spins at the conduction edge: the band's two branches lie within 1 meV of each other. Near Γ they part by 2αk, with a linear coefficient α of 0.05 eV Å across [0 0 1] and next to nothing along it. The spins turn the opposite way to k as k goes round the point, in Dresselhaus's pattern. Their component along any one axis makes up at most 50% of their squared length, with each direction of k weighted by its splitting squared. Rashba's pattern makes up 0% of the spins' squared length, with the same weights."]}, "run_times": {"this_property": ["r²SCAN single point, 2 runs (5 atoms): 6 s (64 k-points) and 8 s (288 k-points) on 4 vCPUs (AMD EPYC).", "r²SCAN single point with band energies, 2 runs (5 atoms, 64 k-points): 4 s (bands at 3 k-points) and 8 s (bands at 54 k-points) on 4 vCPUs (AMD EPYC).", "r²SCAN+SOC single point with band energies (5 atoms, 64 k-points, with a search for the band edges over many further k-points): 14 s on 16 vCPUs (Intel Xeon).", "Together these used 5.5 vCPU-minutes."]}}